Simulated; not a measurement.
{"formula": "Rb6NbI12", "space_group": "R-3", "property": "relaxed structure and formation energy", "method": {"name": "r²SCAN+rVV10", "program": "dft", "known_error": "On compounds with a large volume per atom in our tests, it missed measured formation enthalpies by 0.06 eV per atom and volumes by 1.7% on average."}, "notes": ["The values with spin–orbit coupling rest on a further run, with no atom moved and the spins started along c. All the others leave it out.", "The hull is built from a list of measured and predicted phases of these elements, in the same method. Most of those were relaxed by a learned potential and then loosely by DFT, which in a few left the potential's cell as it was.", "In our tests the cohesive energies of 22 transition metals missed by 0.4 eV per atom on average, and a compound carries its elements' errors in proportion.", "The states at the Fermi level are averaged over about 0.1 eV.", "A label such as I1 counts that element's sites, in the structure's order.", "The formation energy is relative to bcc Rb, bcc Nb and solid I₂.", "Our list of phases has no other structure of this formula, so none was compared.", "Without a U, r²SCAN+rVV10 can turn an insulating oxide or halide with moments into a metal.", "r²SCAN+rVV10 can give a metal moments that are too large, or that the real one lacks, and can choose the wrong order."], "values": {"formation_energy_eV_per_atom": -1.112, "energy_above_hull_meV_per_atom": 142, "cohesive_energy_eV_per_atom": 2.65, "band_gap_eV": 0.0, "states_at_fermi_level_per_eV_per_atom": 0.76, "unenhanced_sommerfeld_coefficient_mJ_per_K2_per_mol_of_atoms": 1.79, "density_g_per_cm3": 3.44, "volume_Å3_per_atom": 54.15, "magnetic_order": "ferromagnetic", "kind_of_order_is_decided_in_this_method": true, "net_moment_μB_per_formula_unit": 1.0, "formation_energy_with_spin_orbit_eV_per_atom": -1.107, "band_gap_with_spin_orbit_eV": 0.0, "states_at_fermi_level_with_spin_orbit_per_eV_per_atom": 0.78, "dimensions_of_bonding": 3, "is_polar": false, "nearest_neighbours_Å": {"Nb–I": 2.78, "Rb–I": 3.55}, "neighbours": {"Rb": "6 I at 3.55 to 3.79 Å [1 more I at 4.50 Å]", "Nb": "6 I at 2.78 Å [NbI₆ octahedron]", "I1": "4 Rb at 3.55 to 3.60 Å", "I2": "1 Nb at 2.78 Å and 2 Rb at 3.73 and 3.79 Å"}, "lowest_mixture_of_other_formulas": [{"formula": "RbI", "space_group": "Fm-3m", "share_of_atoms": 0.474, "formation_energy_eV_per_atom": -1.71, "structure_is_from": "the Materials Project"}, {"formula": "RbNbI6", "space_group": "C2/c", "share_of_atoms": 0.421, "formation_energy_eV_per_atom": -0.827, "structure_is_by_analogy": true}, {"formula": "RbI3", "space_group": "Pnma", "share_of_atoms": 0.105, "formation_energy_eV_per_atom": -0.905, "structure_is_from": "the Materials Project"}], "energy_above_that_mixture_meV_per_atom": 142}, "structure": {"cell": {"a": 13.819, "c": 18.662}, "sites": [["Rb", "18f", 0.0669, 0.2799, 0.6086], ["Nb", "3a", 0, 0, 0], ["I", "18f", 0.0679, 0.287, 0.4182], ["I", "18f", 0.0849, 0.8976, 0.9122]], "relaxed_in": "r²SCAN+rVV10", "before_relaxation": {"source": "a calculated one from the Alexandria database", "space_group": "R-3", "cell": {"a": 14.655, "c": 18.451}, "sites": [["Rb", "18f", 0.0536, 0.2765, 0.6058], ["Nb", "3a", 0, 0, 0], ["I", "18f", 0.0485, 0.2614, 0.4084], ["I", "18f", 0.0863, 0.9073, 0.9122]]}}, "notes_on_the_results": {"notes": ["DFT reaches this structure both by itself and after a learned potential has taken the relaxation's first steps. No distortion of lower symmetry was looked for, except any that an order of spins or orbitals brings, so the crystal may be unstable against one.", "Its Fermi level lies less than 0.1 eV below a gap of about 0.6 eV, with 1 hole between them for every 19 atoms."]}, "run_times": {"relaxation_and_ground_state": ["The learned potential PET-MAD, first guess at the structure, which DFT may not use (19 atoms): 12 s on 4 vCPUs (AMD EPYC).", "r²SCAN+rVV10 single point, 7 runs: from 11 s (19 atoms, 32 k-points, light settings) to 2.1 min (38 atoms, 16 k-points, spin-polarised, light settings) on 16 vCPUs (AMD EPYC), summing to 6.9 min.", "r²SCAN+rVV10 relaxation, 5 runs (19 atoms): from 1.9 min (108 k-points, 4 steps) to 9.7 min (50 k-points, spin-polarised, 18 steps) on 16 vCPUs (AMD EPYC), summing to 25 min.", "r²SCAN+rVV10 single point with band energies, 2 runs (19 atoms, 108 k-points, spin-polarised): 80 s (bands at 22 k-points) and 4.1 min (bands at 46 k-points) on 16 vCPUs.", "r²SCAN+rVV10 single point with density of states (19 atoms, 3×3×3 k-mesh, 6×6×6 k-mesh for the density of states, spin-polarised): 2.0 min on 16 vCPUs (Intel Xeon).", "r²SCAN+rVV10+SOC single point with density of states (19 atoms, 3×3×3 k-mesh, 6×6×6 k-mesh for the density of states): 16 min on 16 vCPUs (Intel Xeon).", "Together these used 15 vCPU-hours."]}}